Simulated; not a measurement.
{"formula": "Li2GeF6", "space_group": "P4_2/mnm", "property": "large polarons", "method": {"name": "r²SCAN, by Fröhlich's model and Feynman's solution of it, from the band masses, the Born charges and the vibrations at Γ", "program": "dft", "known_error": "In our tests on six simple semiconductors and halides, the electrons' coupling lay within 20% of the value that follows from measurements in five (listed by Devreese, arXiv:cond-mat/0004497) and was half of it in CuCl (whose measured phonon we took from memory), and holes, edges of d or f bands and compounds of Pb, Bi or Po weren't tested."}, "notes": ["Masses are in electron masses, at the polar phonons' energy from each band edge, and α is the Fröhlich coupling. The model leaves out short-range forces, which can trap a carrier whatever its α.", "The remaining notes are on the crystal's structure and ground state.", "The gap of a halide in r²SCAN is typically 25 to 35% too narrow, by our tests."], "caution": "Some of these results are doubtful; see the notes after them.", "structure": {"cell": {"a": 4.558, "c": 8.756}, "sites": [["Li", "4e", 0, 0, 0.3384], ["Ge", "2a", 0, 0, 0], ["F", "4f", 0.2805, 0.2805, 0], ["F", "8j", 0.3096, 0.3096, 0.3493]], "relaxed_in": "r²SCAN", "starting_structure": "a calculated one from the Materials Project"}, "values": {"electron_frohlich_coupling": 4.19, "electron_polaron_binding_meV": 307, "electron_polaron_mass_m_e": 2.3, "hole_frohlich_coupling": 8.78, "hole_polaron_binding_meV": null, "hole_polaron_mass_m_e": null, "mean_longitudinal_polar_phonon_meV": 69}, "ground_state": {"method": "r²SCAN", "program": "dft", "energy_above_hull_meV_per_atom": 0, "magnetic_order": "none"}, "notes_on_the_results": {"notes": ["ε∞ is 2.06 and ε₀ is 6.08, and 1/ε∞ − 1/ε₀, as a mean over directions, is 0.322. The longitudinal polar modes that screen most lie between 53 and 85 meV.", "Electrons, at Γ: the conductivity mass is 0.85, and α uses ⟨√m⟩² = 0.85. Summed over the polar modes, α is 4.19, and with a mean phonon of 69 meV the length √(ħ/2mω) is 8.1 Å. The polaron is bound by 307 meV, and its mass is 2.3.", "Holes, at Γ: the conductivity mass is 3.7, and α uses ⟨√m⟩² = 3.7. Summed over the polar modes, α is 8.78, and with a mean phonon of 69 meV the length √(ħ/2mω) is 3.8 Å. The polaron is bound by 766 meV, and its mass is 210. The polaron's binding and mass count as no value, since so strongly coupled a carrier may well trap itself and hop, which a large polaron's model doesn't describe."]}, "run_times": {"this_property": ["r²SCAN DFPT Γ-point phonons, permittivity and Born charges with their ground state (18 atoms, 75 k-points, further k-points of its own for the field's response): 36 s on 16 vCPUs (AMD EPYC).", "r²SCAN single point with band energies (18 atoms, 75 k-points, bands at 49 k-points): 9 s on 4 vCPUs (AMD EPYC 9R45).", "Together these used 10 vCPU-minutes."]}}